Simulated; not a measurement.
{"series": "Sc(CH3NCH2)*, on the clean faces of conductors", "what_changes": "the face", "about": "These values are gathered from the members' own records, and the series may have further members that aren't given here. A pair of members is compared in the methods that have both. The methods disagree on it if two put it in opposite orders, each by more than any stated margin, and it's otherwise too close to tell if one is within that margin. Signs are counted likewise. A percentage is null where the mean size is within the margin. Agreement between methods doesn't show that they're right.", "quantities": [{"quantity": "the energy of Sc(solid) + 2 CH4(g) + NH3(g) → Sc(CH3NCH2)* + 3 H2(g), in eV", "methods_and_checks": ["Plane-wave PAW DFT. rev-vdW-DF2 made the structures and vibrations, from starts that learned potentials proposed, and r²SCAN+rVV10, optB88-vdW and RPBE are single points on those structures. optB88-vdW is close kin to rev-vdW-DF2, so their agreement shows little, and RPBE has no dispersion, so it binds large fragments too weakly. A star marks what is adsorbed. Each fragment is alone in its cell on a clean face, where a film that grows is crowded and rough. Energies are electronic, with no zero-point energy unless they say so. Against 9 binding energies of H, O and small molecules on Ru, Rh and Ir, derived from measurements, the mean absolute error was 0.33 eV (29% of the mean size) in rev-vdW-DF2, 0.49 (43%) in r²SCAN+rVV10, 0.33 (29%) in optB88-vdW and 0.29 (25%) in RPBE. In rev-vdW-DF2, all of them were too strong. RPBE's error is mostly that of NH₃ and two alkanes, which it binds too weakly or not at all. In rev-vdW-DF2, 7 differences between them of over 0.2 eV (0.61 on average) were 25% off, and 100% had the right sign. So rev-vdW-DF2 missed our pass mark (0.2 eV and 25%, with differences under 50% off and 85% right in sign). Trends between faces are barely tested. No measured case had a halogen, a precursor or a large ligand, or was on Mo or a compound. In all 26 whole reactions that were checked against tabulated enthalpies (of metal halides, carbonyls and RuO₄), all four methods put the way from the gaseous precursor to the film too far uphill, by a mean 1.6 to 1.9 eV a molecule (47% to 57% of the mean size). Their spread doesn't show this error, and how it's shared among the steps is unknown."], "members": [{"member": "Al₃Sc(111)", "rev-vdW-DF2": 1.06, "r²SCAN+rVV10": 1.24, "optB88-vdW": 0.99, "RPBE": 2.14}, {"member": "ScSi(010)", "rev-vdW-DF2": 1.16, "r²SCAN+rVV10": 1.28, "optB88-vdW": 1.02, "RPBE": 2.21}], "agreement": {"margin": 0.05, "all methods but RPBE": {"on_each_member's_sign": {"agree": 2, "disagree": 0}, "on_each_pair's_order": {"agree": 0, "disagree": 0, "too_close_to_tell": 1}}, "all methods": {"on_each_member's_sign": {"agree": 2, "disagree": 0}, "on_each_pair's_order": {"agree": 0, "disagree": 0, "too_close_to_tell": 1}}, "r²SCAN+rVV10 against rev-vdW-DF2": {"on_each_member's_sign": {"agree": 2, "disagree": 0}, "on_each_pair's_order": {"agree": 0, "disagree": 0, "too_close_to_tell": 1}, "mean_difference": 0.15, "mean_absolute_difference_as_percent_of_the_mean_size": 13.5, "mean_absolute_difference_in_changes_between_members_as_percent_of_their_mean_size": 60.0}, "optB88-vdW against rev-vdW-DF2": {"on_each_member's_sign": {"agree": 2, "disagree": 0}, "on_each_pair's_order": {"agree": 0, "disagree": 0, "too_close_to_tell": 1}, "mean_difference": -0.105, "mean_absolute_difference_as_percent_of_the_mean_size": 9.5, "mean_absolute_difference_in_changes_between_members_as_percent_of_their_mean_size": 70.0}, "RPBE against rev-vdW-DF2": {"on_each_member's_sign": {"agree": 2, "disagree": 0}, "on_each_pair's_order": {"agree": 1, "disagree": 0}, "mean_difference": 1.06, "mean_absolute_difference_as_percent_of_the_mean_size": 95.9, "mean_absolute_difference_in_changes_between_members_as_percent_of_their_mean_size": 30.0}}}]}